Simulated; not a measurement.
{"formula": "Y2FePt4Ge3", "space_group": "P-4m2", "property": "magnetic ground state among collinear orders", "method": {"name": "r²SCAN", "program": "dft", "known_error": "On metals of V to Ni other than oxides and halides in our tests, it told rightly whether a magnet has a net moment or is an antiferromagnet in 82 of 96, made strong magnets' net moments 14% too large on average, and gave moments to 13 of 22 that have no magnetic order. Its competing phases and elements may have used any of our builds. Put on one zero, their energies agreed within 0.13 meV per atom in nine of ten, but about one magnetic run in fifty ended in another state."}, "notes": ["The moments are spins alone, and a site's is that within a sphere whose radius is about 0.4 of its atom's shortest bond.", "A label such as Pt3 counts that element's sites, in the structure's order.", "The values with spin–orbit coupling rest on a further run, with no atom moved and the spins started along c. All the others leave it out.", "r²SCAN puts the magnetic metals Cr, Fe and Co too low in energy beside many of their compounds, so one that has been made can seem unstable, most of all where that element is among its competing phases.", "Plain r²SCAN's moments in the antiferromagnetic metals that we tested were about right where the measured ones are large, but 1 to 2 μB too high where those are about 2 μB or less. Plain r²SCAN also gives moments, small or large, to many metals that have no magnetic order."], "caution": "Some of these results are doubtful; see the notes after them.", "structure": {"cell": {"a": 4.191, "c": 10.318}, "sites": [["Y", "2g", 0, 0.5, 0.2462], ["Fe", "1a", 0, 0, 0], ["Pt", "1c", 0.5, 0.5, 0.5], ["Pt", "1d", 0, 0, 0.5], ["Pt", "2g", 0, 0.5, 0.8688], ["Ge", "1b", 0.5, 0.5, 0], ["Ge", "2g", 0, 0.5, 0.6366]], "relaxed_in": "r²SCAN", "starting_structure": "a calculated one from the Alexandria database"}, "values": {"magnetic_order": "antiferromagnetic", "kind_of_order_is_decided_in_this_method": true, "net_moment_μB_per_formula_unit": 0.0, "site_moments_μB": {"Y": [0.07, -0.07], "Fe": [3.11, -3.11], "Pt3": [0.15, -0.15]}, "with_spin_orbit": {"sizes_of_spin_moments_μB": {"Fe": 3.11}}, "without_it_on_the_same_k_points": {"sizes_of_spin_moments_μB": {"Fe": 3.11}}, "list_of_orders": [{"order": "the ground state's order (spins opposed in none of the Fe–Fe pairs at 4.18 Å and all at 10.36 Å)", "energy_meV_per_magnetic_atom": -17.5}, {"order": "spins opposed in none of the Fe–Fe pairs at 4.18 Å and half at 10.36 Å", "energy_meV_per_magnetic_atom": -7.8}, {"order": "parallel spins", "energy_meV_per_magnetic_atom": 0}, {"order": "spins opposed in half of the Fe–Fe pairs at 4.18 Å and none at 10.36 Å", "energy_meV_per_magnetic_atom": 113}, {"order": "spins opposed in all of the Fe–Fe pairs at 4.18 Å and none at 10.36 Å", "energy_meV_per_magnetic_atom": 224}]}, "ground_state": {"method": "r²SCAN", "program": "dft", "energy_above_hull_meV_per_atom": 26}, "notes_on_the_results": {"notes": ["By their coarse meshes of k-points, the list's energies can be several meV off.", "Spins are parallel out to 9.37 Å, and opposed in all of the Fe–Fe pairs at 10.32 Å and in all at 11.14 Å. The spins form alternating (001) layers, 10.3 Å apart.", "This is the lowest state found from eight collinear starts. The list's distances and energies, per Fe, are from rougher runs with fewer k-points, on the structure relaxed from parallel spins. With the two compared states relaxed and with the full k-points, this state lies 21 meV per Fe below parallel spins. The list leaves out further states, from +118 up."]}}